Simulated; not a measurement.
{"formula": "Sr6Mg7H26", "space_group": "C2/m", "property": "electronic permittivity and Born charges", "method": {"name": "HSE06 perturbation theory, with the ions held, on the structure from r²SCAN", "program": "dft", "known_error": "In our tests of HSE06 on 19 crystals without moments, the electronic permittivity was typically 2% from the measured one, and at worst 35% too low."}, "notes": ["The indices and the reflectance, at normal incidence, hold well below the gap and above the vibrations, and the polarisability is by Clausius and Mossotti's relation. A single permittivity is a mean over directions, and the single index and the reflectance follow from the mean electronic permittivity. The principal indices are listed lowest first, and the birefringence is their spread.", "Tensors have x along a and y in the plane of a and b, and a Born tensor is that of the atom at its site's listed position, with a row for each direction of the field. An element's sites are numbered in the structure's order.", "The remaining notes are on the crystal's structure and ground state.", "The measured crystal that matches it was made under high pressure, and may be only metastable at normal pressure.", "The gap in r²SCAN is typically 20 to 30% too narrow, by our tests."], "caution": "Some of these results are doubtful; see the notes after them.", "structure": {"cell": {"a": 18.14, "b": 5.618, "c": 11.55, "beta": 128.45}, "sites": [["Sr", "4i", 0.1443, 0, 0.4064], ["Sr", "4i", 0.1598, 0, 0.9018], ["Sr", "4i", 0.3512, 0, 0.8455], ["Mg", "2a", 0, 0, 0], ["Mg", "4h", 0, 0.2441, 0.5], ["Mg", "4i", 0.2783, 0, 0.2901], ["Mg", "4i", 0.4844, 0, 0.2207], ["H", "4i", 0.0931, 0, 0.5771], ["H", "4i", 0.1291, 0, 0.1684], ["H", "4i", 0.3503, 0, 0.0764], ["H", "4i", 0.3849, 0, 0.6708], ["H", "4i", 0.4122, 0, 0.4231], ["H", "8j", 0.0124, 0.2264, 0.6789], ["H", "8j", 0.0263, 0.2535, 0.9162], ["H", "8j", 0.2452, 0.2588, 0.6193], ["H", "8j", 0.2483, 0.2662, 0.8537]], "relaxed_in": "r²SCAN", "starting_structure": "a measured one, of the deuterated compound, from the Crystallography Open Database"}, "values": {"electronic_permittivity": 3.95, "refractive_index": 1.99, "principal_refractive_indices": [1.977, 1.987, 1.998], "birefringence": 0.021, "reflectance_below_the_gap": 0.109, "electronic_polarisability_Å3_per_formula_unit": 54.5, "electronic_permittivity_tensor": [[3.93, 0, -0.02], [0, 3.99, 0], [-0.02, 0, 3.93]], "born_charges_e": [{"site": "Sr1", "mean": 2.32, "tensor": [[2.36, 0, -0.03], [0, 2.3, 0], [-0.02, 0, 2.31]]}, {"site": "Sr2", "mean": 2.34, "tensor": [[2.36, 0, 0.06], [0, 2.4, 0], [0.04, 0, 2.27]]}, {"site": "Sr3", "mean": 2.1, "tensor": [[2.04, 0, -0.02], [0, 2.22, 0], [-0.05, 0, 2.05]]}, {"site": "Mg1", "mean": 1.66, "tensor": [[1.61, 0, 0.13], [0, 1.82, 0], [-0.03, 0, 1.54]]}, {"site": "Mg2", "mean": 1.75, "tensor": [[1.64, 0, -0.16], [0, 1.85, 0], [-0.16, 0, 1.76]]}, {"site": "Mg3", "mean": 1.84, "tensor": [[1.93, 0, 0.09], [0, 1.77, 0], [0.14, 0, 1.82]]}, {"site": "Mg4", "mean": 1.69, "tensor": [[1.61, 0, -0.11], [0, 1.71, 0], [-0.06, 0, 1.74]]}, {"site": "H1", "mean": -0.97, "tensor": [[-0.99, 0, 0.04], [0, -0.96, 0], [0.04, 0, -0.95]]}, {"site": "H2", "mean": -1.02, "tensor": [[-1.02, 0, -0.09], [0, -1.03, 0], [-0.13, 0, -1.01]]}, {"site": "H3", "mean": -1.05, "tensor": [[-1.11, 0, -0.07], [0, -1.09, 0], [-0.1, 0, -0.96]]}, {"site": "H4", "mean": -0.98, "tensor": [[-0.99, 0, -0.02], [0, -1.04, 0], [0.01, 0, -0.92]]}, {"site": "H5", "mean": -0.95, "tensor": [[-1.0, 0, -0.19], [0, -0.95, 0], [-0.2, 0, -0.89]]}, {"site": "H6", "mean": -0.96, "tensor": [[-0.9, 0.04, 0.09], [0.04, -0.93, -0.06], [0.11, -0.05, -1.05]]}, {"site": "H7", "mean": -1.04, "tensor": [[-1.02, -0.09, 0.06], [-0.08, -1.1, 0.08], [0.05, 0.06, -0.99]]}, {"site": "H8", "mean": -0.99, "tensor": [[-0.91, -0.02, 0], [0, -1.01, -0.06], [0.01, -0.07, -1.05]]}, {"site": "H9", "mean": -0.97, "tensor": [[-0.99, -0.04, 0.07], [-0.03, -1.01, 0.05], [0.09, 0, -0.91]]}]}, "ground_state": {"method": "r²SCAN", "program": "dft", "energy_above_hull_meV_per_atom": 3, "magnetic_order": "none"}, "notes_on_the_results": {"notes": ["The structure's stability wasn't tested in HSE06. In r²SCAN a vibration at Γ is imaginary, at 164i cm⁻¹."]}, "run_times": {"this_property": ["HSE06 single point (39 atoms, 9 k-points): 12 s on 16 vCPUs (AMD EPYC).", "HSE06 DFPT permittivity and Born charges with their ground state (39 atoms, 9 k-points, further k-points of its own for the field's response): 98 s on 16 vCPUs (AMD EPYC).", "Together these used 29 vCPU-minutes."]}}